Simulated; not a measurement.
{"formula": "ScMn7Fe5", "space_group": "Cm", "property": "plasma frequency and Fermi velocity", "method": {"name": "r²SCAN", "program": "The DFT code and BoltzTraP2 26.3.1", "known_error": "In our tests on 28 metals, its plasma frequencies missed the measured ones by 13% in the median and were mostly too high, most of all in the magnets Fe and FeSn, at 1.7 and 2.6 times the measured."}, "notes": ["BoltzTraP2 interpolated the bands from 2461 irreducible k-points. The sums over the Fermi surface are at 300 K, without spin–orbit coupling. The plasma frequency is Drude's, unscreened. All electrons are taken to have one mean free path λ, which isn't calculated. Correlations that make electrons heavier are left out.", "These are the figures of the magnetic order that is given, and can change much with that order.", "The remaining notes are on the crystal's structure and ground state.", "r²SCAN puts the magnetic metals Cr, Fe and Co too low in energy beside many of their compounds, so one that has been made can seem unstable, most of all where that element is among its competing phases.", "A non-collinear magnetic order, of which none was calculated, may be lower.", "r²SCAN can give a metal moments that are too large, or that the real one lacks, and can choose the wrong order.", "r²SCAN's large moments on Mn made several metals' volumes over 5% too large in our tests."], "structure": {"cell": {"a": 12.186, "b": 4.81, "c": 8.505, "beta": 133.85}, "sites": [["Sc", "2a", 0, 0, 0], ["Mn", "2a", 0.0279, 0, 0.6812], ["Mn", "2a", 0.0299, 0, 0.391], ["Mn", "2a", 0.3862, 0, 0.405], ["Mn", "2a", 0.5245, 0, 0.2378], ["Mn", "2a", 0.5265, 0, 0.8452], ["Mn", "2a", 0.6628, 0, 0.6815], ["Mn", "2a", 0.745, 0, 0.2612], ["Fe", "2a", 0.2994, 0, 0.8189], ["Fe", "4b", 0.2744, 0.2471, 0.0401], ["Fe", "4b", 0.2783, 0.2538, 0.5472]], "relaxed_in": "r²SCAN", "starting_structure": "a calculated one from the Alexandria database"}, "values": {"plasma_frequency_eV": 2.04, "rms_fermi_velocity_1e5_m_per_s": 1.94, "resistivity_times_mean_free_path_1e-16_ohm_m2": 27.5, "lowest_plasma_frequency_eV": 1.81, "highest_plasma_frequency_eV": 2.18, "resistivity_times_mean_free_path_along_best_axis_1e-16_ohm_m2": 24.7, "resistivity_times_mean_free_path_along_worst_axis_1e-16_ohm_m2": 33.0, "spin_polarisation_of_current_percent": 39}, "ground_state": {"method": "r²SCAN", "program": "dft", "energy_above_hull_meV_per_atom": 69, "magnetic_order": "ferrimagnetic"}, "notes_on_the_results": {"notes": ["The plasma frequency is 2.18 eV along c, 2.12 along b and 1.81 normal to the bc plane, with a root mean square of 2.04.", "The resistivity times λ is 24.7 × 10⁻¹⁶ Ω m² along b, 26.2 at 2° from c and 33.0 at 2° from the normal to the bc plane, with a harmonic mean of 27.5.", "The mean plasma frequency is 1.70 eV for the majority spin and 1.13 eV for the minority spin, which add in squares. In these sums the two spins have 0.32 and 0.26 states per eV and atom, with root-mean-square velocities of 2.18 and 1.60 × 10⁵ m/s. With one relaxation time, the current's spin polarisation is 39%, in favour of the majority spin.", "The remaining notes are on the crystal's structure and ground state.", "The crystal's relaxation began in space group Imm2 with 13 atoms in the primitive cell, and didn't keep that symmetry."]}, "run_times": {"this_property": ["r²SCAN single point with band energies, 15 runs (13 atoms, 500 k-points, spin-polarised): from 48 s (bands at 304 k-points) to 8.0 min (bands at 320 k-points) on 16 vCPUs, summing to 32 min.", "BoltzTraP2, band interpolation and Boltzmann transport, 4 runs (13 atoms, 15 bands): from 5 s (328 irreducible k-points) to 42 s (2,461 irreducible k-points) on 4 vCPUs (AMD EPYC), summing to 67 s.", "Together these used 8.6 vCPU-hours."]}}